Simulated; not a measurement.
{"formula": "Na2Mg2US6", "space_group": "C2/m", "property": "refractive index and optical absorption", "method": {"name": "r²SCAN by independent particles, moved to HSE06's gap, without excitons, local fields, phonons or spin–orbit coupling", "program": "dft", "known_error": "In our tests on 54 crystals with direct gaps over 1.2 eV, it missed the refractive index measured below the gap by 3% on average, while Abbe numbers were about a quarter too high, and absorption near the edge was often only half the measured."}, "notes": ["The onsets share the error of HSE06's gap. In our three tests on gaps that end in an empty f level, HSE06 without spin–orbit coupling lay 0 to 1.1 eV above the measured optical gap.", "Coordinates of k are in the reciprocal axes of the conventional cell.", "The remaining notes are on the crystal's structure and ground state.", "With spin–orbit coupling a gap in r²SCAN is usually too narrow, so it needn't be nearer the real one than the gap without."], "caution": "Some of these results are doubtful; see the notes after them.", "values": {"refractive_index_at_long_wavelengths": 2.31, "electronic_permittivity": 5.35, "refractive_index_at_589_nm": 2.52, "refractive_index_at_589_nm_by_polarisation": {"perpendicular to the ab plane": 2.34, "along a": 2.58, "along b": 2.63}, "birefringence_at_long_wavelengths": 0.187, "birefringence_at_589_nm": 0.292, "abbe_number": null, "onset_of_direct_absorption_at_1_per_μm_eV": 2.63, "onset_above_band_gap_eV": 0.36, "onset_of_direct_absorption_at_10_per_μm_eV": 2.91, "direct_absorption_at_589_nm_per_μm": 0, "efficiency_of_an_ideal_solar_cell_0.5_μm_thick_by_direct_absorption_percent": 9.4}, "structure": {"cell": {"a": 6.503, "b": 11.194, "c": 7.041, "beta": 108.09}, "sites": [["Na", "4g", 0, 0.169, 0], ["Mg", "4h", 0, 0.3323, 0.5], ["U", "2c", 0, 0, 0.5], ["S", "4i", 0.2538, 0, 0.2865], ["S", "8j", 0.2353, 0.1638, 0.7165]], "relaxed_in": "r²SCAN", "starting_structure": "a calculated one from the Alexandria database"}, "ground_state": {"method": "r²SCAN", "program": "dft", "energy_above_hull_meV_per_atom": 56, "magnetic_order": "none"}, "notes_on_the_results": {"notes": ["Every transition is moved up by 1.19 eV, which makes the least direct gap 2.30 eV, as in HSE06. The band gap in HSE06 is 2.27 eV, and without phonons nothing is absorbed between the two.", "The transition across r²SCAN's least direct gap, at the zone-boundary point k = (0, 1, 0), is forbidden or nearly so: its Kane energy 2|p|²/m is under 0.01 eV. The first transition at that point whose mean Kane energy is 1 eV or more lies 2.84 eV higher.", "Direct absorption that is under 1 per μm, but can still matter in a thick piece, begins at the least direct gap of 2.30 eV.", "Some polarisation reaches 1 per μm at 2.59 eV, and at 2.70 eV all of them do, a spread of 0.10 eV. The first polarisation lies along b and the last nearly perpendicular to the ab plane, 90° apart.", "Up to 9 eV, the mean ε₂, smoothed by 0.1 eV, has 5 peaks, of which the lowest in energy and the most prominent are 5.8 at 3.2 eV, 4.0 at 3.9 eV, 4.4 at 4.9 eV and 4.7 at 5.8 eV.", "The mean index rises by 0.2765 from 656 to 486 nm, for an Abbe number of 5.5, which doesn't count, since the crystal absorbs at or near those wavelengths.", "Sunlight (AM1.5G) offers 9.5 mA/cm² above the band gap of 2.27 eV, of which a film 500 nm thick on a mirror, with no reflection at its front, absorbs 5.2. With only the radiative loss of a perfect absorber with that gap, a film's efficiency would be 9.4%. That is as uncertain as the absorption near the edge.", "The shift exceeds the gap that it corrects, so the strength of the absorption near the edge is uncertain. With an empty 5f shell, the real absorption can begin far under HSE06's gap. UO₃'s begins about 1 eV under it (Wei et al., Chem. Sci. 16, 6744, 2025), and uranyl salts absorb from 2.5 eV (Skrodzki et al., Sci. Rep. 8, 11629, 2018), though our HSE06 gives UO₂F₂ a gap of 5.0 eV. If p, d or f levels of uranium form a band edge, spin–orbit coupling mixes them, which can brighten a weak or forbidden transition, though not one that parity forbids, and can shrink the spread between polarisations. r²SCAN misplaces the f levels of uranium, so the transitions from or to them are unreliable.", "Spin–orbit coupling, which is left out, narrows the least direct gap by 0.18 eV, and may move the onsets by as much.", "The remaining notes are on the crystal's structure and ground state.", "At its size, the gap in r²SCAN is typically 20 to 40% too narrow, by our tests, and can be under half the real one."]}, "run_times": {"this_property": ["HSE06 single point with band energies (11 atoms, 63 k-points, bands at 5 k-points): 4.2 min on 16 vCPUs (Intel Xeon).", "r²SCAN single point with independent-particle optics (11 atoms, 84 k-points, 103 bands, k·p interpolation between the k-points): 1.9 min on 4 vCPUs (Intel Xeon).", "r²SCAN single point with independent-particle optics (11 atoms, 84 k-points, 1 k-point for the optics, 29 empty bands): 35 s on 4 vCPUs (Intel Xeon).", "Together these used 76 vCPU-minutes."]}}